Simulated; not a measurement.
{"formula": "SrAuZn2In", "space_group": "I4mm", "property": "Bader charges", "method": {"name": "r²SCAN, with Bader's analysis of the density", "program": "our DFT code", "known_error": "In our tests on over 100 crystals, our DFT code's and VASP's mean charges of an element differed by 0.01 e in the median, and by about 0.3 e at most, in perchlorates, where our DFT code's match a calculation with all the electrons."}, "notes": ["A Bader charge is not an oxidation state: in a salt it's usually smaller, and in an alloy it also counts how the atoms share the space.", "Our own script averages the atoms' charges, and gives any maximum of the density on a bond between two like atoms of a non-metal or metalloid to those atoms.", "Electrons between the atoms, as in an electride, count as an atom's unless the density has a maximum there.", "The values leave out spin–orbit coupling."], "structure": {"cell": {"a": 4.542, "c": 11.024}, "sites": [["Sr", "2a", 0, 0, 0], ["Au", "2a", 0, 0, 0.3789], ["Zn", "4b", 0, 0.5, 0.2616], ["In", "2a", 0, 0, 0.6274]], "relaxed_in": "r²SCAN", "starting_structure": "a calculated one from the Open Quantum Materials Database"}, "values": {"mean_charges_e": {"Sr": 1.43, "Au": -1.16, "Zn": 0.02, "In": -0.31}, "mean_basin_volumes_Å3": {"Sr": 20.1, "Au": 29.3, "Zn": 18.5, "In": 27.4}}, "ground_state": {"method": "r²SCAN", "program": "our DFT code", "energy_above_hull_meV_per_atom": 68, "magnetic_order": "none"}, "run_times": {"this_property": ["Our DFT code, r²SCAN single point with Bader charges (5 atoms, 864 k-points): 41 s on 4 vCPUs (Intel Xeon)."]}}